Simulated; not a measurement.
{"material": "Si₀.₅Ge₀.₅/Si₀.₃₁₂₅Ge₀.₆₈₇₅ on Si₀.₂₅Ge₀.₇₅(001)", "family": "junctions of silicon, germanium and tin", "design": {"substrate": "Si0.25Ge0.75", "face": "001", "first": "Si0.5Ge0.5", "second": "Si0.3125Ge0.6875"}, "junction": "Si₀.₅Ge₀.₅/Si₀.₃₁₂₅Ge₀.₆₈₇₅ on Si₀.₂₅Ge₀.₇₅(001)", "substrate": "Si0.25Ge0.75", "face": "001", "method": "VASP. Each layer is strained to the substrate's lattice and relaxed in r²SCAN+rVV10. Its band edges are HSE06's, plus the shift that spin–orbit coupling gives the valence edge in r²SCAN. A superlattice of the two, relaxed in r²SCAN, lines them up. An alloy's conduction edge is the centre of its lowest unfolded valley. Its valence edge comes from the centre of its cell's three top levels, split again by the standard three-band formula, with its parents' calculated splitting under this strain and the cell's own strength of spin–orbit coupling.", "check_against_measurements": {"summary": "Against 19 measured junctions on (001), the barrier for holes missed by 0.10 eV on average, which passed narrowly. Most were measured by only one laboratory each, 17 have pure silicon as one side, and only three differ in tin, by up to 10%. The four barriers for electrons all join silicon to alloys with at most 35% germanium, so those in germanium-rich or tin alloys are unchecked, as are junctions of germanium with its tin alloys, the (110) face and the gaps.", "properties": {"barrier for holes": {"bar": "met", "least_change_taken_as_resolved": "0.2 eV"}, "barrier for electrons": {"bar": "missed, with only four measured junctions against the six needed, though those were 0.05 eV off on average", "least_change_taken_as_resolved": "0.2 eV"}}}, "limits": "The atoms are at rest and the interfaces abrupt. Each layer is taken as coherent and uniform, whether or not it could be grown so. This method's gaps are mostly too small, by up to about 0.3 eV in cubic III–V compounds, 0.5 in cubic II–VI ones and 0.9 in ZnO, so it can close a narrow gap that is really open. Against the centre of the top levels in cells of 256 atoms, in r²SCAN without spin–orbit coupling, an alloy's valence edge was mostly within 0.04 eV, but up to 0.12 too low in alloys of very unlike anions, whose highest, partly localised level lay up to 0.18 above it. The small cell also mixes the valleys, so the conduction edge can lie 0.3 eV above the cell's lowest level, and is then uncertain by about 0.1.", "definition": "A barrier is the step in energy that a carrier meets in passing from the first layer into the second, as the mean of the superlattice's two interfaces. For electrons it is the second layer's conduction edge less the first's, and for holes the first layer's valence edge less the second's.", "barriers_eV": {"HSE06": {"electrons": 0.19, "holes": -0.081}, "HSE06 with spin–orbit coupling": {"electrons": 0.19, "holes": -0.114}}, "alignment_as_calculated": "of type II, with electrons in the first layer and holes in the second, whose edges lie 0.71 eV apart, though its smaller barrier is near enough to zero for the method's error to change the type", "first_layer": {"material": "Si0.5Ge0.5", "cell": "one special quasirandom structure of 32 atoms", "unstrained_a_by_Vegards_law_A": 5.541, "mean_strain_in_plane_percent": 0.99, "strain_along_growth_axis_percent": -0.98, "mean_tensile_stress_in_plane_GPa": 1.8, "mean_bond_lengths_A": {"Ge–Ge": 2.449, "Si–Ge": 2.407, "Si–Si": 2.369}, "band_gap_eV": {"HSE06": 0.855, "HSE06 with spin–orbit coupling": 0.826}, "HSE06_valleys_above_conduction_edge_eV": {"Δ": [0.21, 0.21, 0.0], "X": [0.35, 0.35, 0.14], "L": [0.48, 0.48, 0.48, 0.48], "Γ": [1.44]}, "splitting_of_top_two_valence_bands_from_its_parents_under_this_strain_eV": 0.101, "small_cells_own_highest_level_above_the_valence_edge_eV": -0.004, "structure_before_relaxing": {"cell_A": [[7.914, 0.0, 0.0], [0.0, 7.914, 0.0], [0.0, 0.0, 10.98]], "symbols": ["Ge", "Si", "Ge", "Ge", "Ge", "Ge", "Si", "Ge", "Si", "Si", "Si", "Ge", "Si", "Ge", "Ge", "Ge", "Ge", "Si", "Si", "Si", "Ge", "Ge", "Ge", "Si", "Si", "Si", "Ge", "Si", "Si", "Ge", "Si", "Si"], "positions_A": [[0.0, 0.0, 0.686], [1.978, 0.0, 2.059], [1.978, 1.978, 3.431], [0.0, 1.978, 4.804], [0.0, 0.0, 6.176], [1.978, 0.0, 7.548], [1.978, 1.978, 8.921], [0.0, 1.978, 10.293], [0.0, 3.957, 0.686], [1.978, 3.957, 2.059], [1.978, 5.935, 3.431], [0.0, 5.935, 4.804], [0.0, 3.957, 6.176], [1.978, 3.957, 7.548], [1.978, 5.935, 8.921], [0.0, 5.935, 10.293], [3.957, 0.0, 0.686], [5.935, 0.0, 2.059], [5.935, 1.978, 3.431], [3.957, 1.978, 4.804], [3.957, 0.0, 6.176], [5.935, 0.0, 7.548], [5.935, 1.978, 8.921], [3.957, 1.978, 10.293], [3.957, 3.957, 0.686], [5.935, 3.957, 2.059], [5.935, 5.935, 3.431], [3.957, 5.935, 4.804], [3.957, 3.957, 6.176], [5.935, 3.957, 7.548], [5.935, 5.935, 8.921], [3.957, 5.935, 10.293]]}, "structure_after_relaxing": {"cell_A": [[7.914, 0.0, 0.0], [0.0, 7.914, 0.0], [0.0, 0.0, 10.974]], "symbols": ["Ge", "Si", "Ge", "Ge", "Ge", "Ge", "Si", "Ge", "Si", "Si", "Si", "Ge", "Si", "Ge", "Ge", "Ge", "Ge", "Si", "Si", "Si", "Ge", "Ge", "Ge", "Si", "Si", "Si", "Ge", "Si", "Si", "Ge", "Si", "Si"], "positions_A": [[0.0, 0.0, 0.743], [1.995, -0.028, 2.084], [2.008, 1.993, 3.402], [-0.031, 2.008, 4.78], [0.0, -0.0, 6.177], [1.996, 0.03, 7.574], [2.009, 1.996, 8.943], [0.031, 2.009, 10.312], [0.0, 3.957, 0.738], [1.992, 3.985, 2.031], [2.009, 5.921, 3.402], [0.031, 5.905, 4.78], [0.0, 3.957, 6.172], [1.993, 3.926, 7.515], [2.008, 5.919, 8.943], [-0.031, 5.905, 10.312], [3.957, 0.0, 0.685], [5.919, 0.028, 2.084], [5.905, 1.993, 3.402], [3.985, 2.008, 4.777], [3.957, 0.0, 6.118], [5.918, -0.03, 7.574], [5.906, 1.995, 8.943], [3.929, 2.009, 10.31], [3.957, 3.957, 0.685], [5.922, 3.929, 2.031], [5.906, 5.921, 3.402], [3.929, 5.906, 4.777], [3.957, 3.957, 6.118], [5.921, 3.988, 7.515], [5.905, 5.918, 8.943], [3.985, 5.905, 10.31]]}}, "second_layer": {"material": "Si0.3125Ge0.6875", "cell": "one special quasirandom structure of 32 atoms", "unstrained_a_by_Vegards_law_A": 5.582, "mean_strain_in_plane_percent": 0.25, "strain_along_growth_axis_percent": -0.38, "mean_tensile_stress_in_plane_GPa": 0.6, "mean_bond_lengths_A": {"Ge–Ge": 2.442, "Si–Ge": 2.404, "Si–Si": 2.367}, "band_gap_eV": {"HSE06": 0.964, "HSE06 with spin–orbit coupling": 0.902}, "HSE06_valleys_above_conduction_edge_eV": {"Δ": [0.09, 0.09, 0.0], "X": [0.19, 0.19, 0.09], "L": [0.2, 0.21, 0.21, 0.21], "Γ": [0.89]}, "splitting_of_top_two_valence_bands_from_its_parents_under_this_strain_eV": 0.023, "small_cells_own_highest_level_above_the_valence_edge_eV": 0.001, "structure_before_relaxing": {"cell_A": [[7.914, 0.0, 0.0], [0.0, 7.914, 0.0], [0.0, 0.0, 11.138]], "symbols": ["Si", "Si", "Ge", "Ge", "Si", "Ge", "Si", "Si", "Si", "Ge", "Ge", "Ge", "Ge", "Ge", "Si", "Ge", "Ge", "Ge", "Ge", "Si", "Ge", "Ge", "Ge", "Ge", "Ge", "Ge", "Ge", "Ge", "Ge", "Ge", "Si", "Si"], "positions_A": [[0.0, 0.0, 0.696], [1.978, 0.0, 2.088], [1.978, 1.978, 3.481], [0.0, 1.978, 4.873], [0.0, 0.0, 6.265], [1.978, 0.0, 7.657], [1.978, 1.978, 9.049], [0.0, 1.978, 10.442], [0.0, 3.957, 0.696], [1.978, 3.957, 2.088], [1.978, 5.935, 3.481], [0.0, 5.935, 4.873], [0.0, 3.957, 6.265], [1.978, 3.957, 7.657], [1.978, 5.935, 9.049], [0.0, 5.935, 10.442], [3.957, 0.0, 0.696], [5.935, 0.0, 2.088], [5.935, 1.978, 3.481], [3.957, 1.978, 4.873], [3.957, 0.0, 6.265], [5.935, 0.0, 7.657], [5.935, 1.978, 9.049], [3.957, 1.978, 10.442], [3.957, 3.957, 0.696], [5.935, 3.957, 2.088], [5.935, 5.935, 3.481], [3.957, 5.935, 4.873], [3.957, 3.957, 6.265], [5.935, 3.957, 7.657], [5.935, 5.935, 9.049], [3.957, 5.935, 10.442]]}, "structure_after_relaxing": {"cell_A": [[7.914, 0.0, 0.0], [0.0, 7.914, 0.0], [0.0, 0.0, 11.121]], "symbols": ["Si", "Si", "Ge", "Ge", "Si", "Ge", "Si", "Si", "Si", "Ge", "Ge", "Ge", "Ge", "Ge", "Si", "Ge", "Ge", "Ge", "Ge", "Si", "Ge", "Ge", "Ge", "Ge", "Ge", "Ge", "Ge", "Ge", "Ge", "Ge", "Si", "Si"], "positions_A": [[0.03, 0.025, 0.684], [1.957, 0.001, 2.053], [1.997, 1.948, 3.464], [0.004, 1.949, 4.895], [0.004, -0.007, 6.28], [1.951, 0.003, 7.679], [1.944, 1.974, 9.062], [0.03, 1.975, 10.452], [0.006, 3.932, 0.664], [1.952, 3.956, 2.058], [1.962, 5.966, 3.44], [0.009, 5.967, 4.888], [0.008, 3.966, 6.275], [1.978, 3.954, 7.702], [1.996, 5.939, 9.056], [0.005, 5.939, 10.432], [3.927, -0.03, 0.678], [5.959, 0.006, 2.047], [5.916, 1.974, 3.487], [3.952, 1.974, 4.86], [3.952, 0.026, 6.257], [5.961, -0.024, 7.656], [5.972, 1.97, 9.068], [3.928, 1.969, 10.404], [3.953, 3.986, 0.656], [5.963, 3.951, 2.052], [5.952, 5.94, 3.463], [3.948, 5.94, 4.851], [3.947, 3.931, 6.25], [5.933, 3.98, 7.678], [5.918, 5.944, 9.061], [3.953, 5.944, 10.384]]}}, "superlattice_before_relaxing": {"cell_A": [[7.914, 0.0, 0.0], [0.0, 7.914, 0.0], [0.0, 0.0, 33.142]], "symbols": ["Ge", "Si", "Ge", "Ge", "Ge", "Ge", "Si", "Ge", "Si", "Si", "Si", "Ge", "Si", "Ge", "Ge", "Ge", "Ge", "Si", "Si", "Si", "Ge", "Ge", "Ge", "Si", "Si", "Si", "Ge", "Si", "Si", "Ge", "Si", "Si", "Ge", "Si", "Ge", "Ge", "Si", "Si", "Si", "Ge", "Ge", "Si", "Si", "Si", "Si", "Si", "Ge", "Si", "Si", "Si", "Ge", "Ge", "Si", "Ge", "Si", "Si", "Si", "Ge", "Ge", "Ge", "Ge", "Ge", "Si", "Ge", "Ge", "Ge", "Ge", "Si", "Ge", "Ge", "Ge", "Ge", "Ge", "Ge", "Ge", "Ge", "Ge", "Ge", "Si", "Si", "Si", "Si", "Ge", "Ge", "Si", "Ge", "Ge", "Ge", "Ge", "Ge", "Ge", "Si", "Ge", "Ge", "Ge", "Ge"], "positions_A": [[0.0, 0.0, 0.743], [1.995, 7.886, 2.084], [2.008, 1.993, 3.402], [7.883, 2.008, 4.78], [0.0, 0.0, 6.177], [1.996, 0.03, 7.574], [2.009, 1.996, 8.943], [0.031, 2.009, 10.312], [0.0, 3.957, 0.738], [1.992, 3.985, 2.031], [2.009, 5.921, 3.402], [0.031, 5.905, 4.78], [0.0, 3.957, 6.172], [1.993, 3.926, 7.515], [2.008, 5.919, 8.943], [7.883, 5.905, 10.312], [3.957, 0.0, 0.685], [5.919, 0.028, 2.084], [5.905, 1.993, 3.402], [3.985, 2.008, 4.777], [3.957, 0.0, 6.118], [5.918, 7.884, 7.574], [5.906, 1.995, 8.943], [3.929, 2.009, 10.31], [3.957, 3.957, 0.685], [5.922, 3.929, 2.031], [5.906, 5.921, 3.402], [3.929, 5.906, 4.777], [3.957, 3.957, 6.118], [5.921, 3.988, 7.515], [5.905, 5.918, 8.943], [3.985, 5.905, 10.31], [0.0, 0.0, 11.717], [1.995, 7.886, 13.057], [2.008, 1.993, 14.376], [7.883, 2.008, 15.753], [0.0, 3.957, 11.712], [1.992, 3.985, 13.005], [2.009, 5.921, 14.376], [0.031, 5.905, 15.753], [3.957, 0.0, 11.659], [5.919, 0.028, 13.057], [5.905, 1.993, 14.376], [3.985, 2.008, 15.75], [3.957, 3.957, 11.659], [5.922, 3.929, 13.005], [5.906, 5.921, 14.376], [3.929, 5.906, 15.75], [0.03, 0.025, 17.145], [1.957, 0.001, 18.514], [1.997, 1.948, 19.925], [0.004, 1.949, 21.356], [0.004, 7.907, 22.741], [1.951, 0.003, 24.14], [1.944, 1.974, 25.523], [0.03, 1.975, 26.913], [0.006, 3.932, 17.125], [1.952, 3.956, 18.519], [1.962, 5.966, 19.9], [0.009, 5.967, 21.349], [0.008, 3.966, 22.736], [1.978, 3.954, 24.163], [1.996, 5.939, 25.517], [0.005, 5.939, 26.893], [3.927, 7.884, 17.139], [5.959, 0.006, 18.508], [5.916, 1.974, 19.948], [3.952, 1.974, 21.321], [3.952, 0.026, 22.717], [5.961, 7.89, 24.117], [5.972, 1.97, 25.528], [3.928, 1.969, 26.865], [3.953, 3.986, 17.116], [5.963, 3.951, 18.513], [5.952, 5.94, 19.923], [3.948, 5.94, 21.312], [3.947, 3.931, 22.711], [5.933, 3.98, 24.139], [5.918, 5.944, 25.522], [3.953, 5.944, 26.845], [0.03, 0.025, 28.266], [1.957, 0.001, 29.635], [1.997, 1.948, 31.046], [0.004, 1.949, 32.477], [0.006, 3.932, 28.246], [1.952, 3.956, 29.64], [1.962, 5.966, 31.021], [0.009, 5.967, 32.47], [3.927, 7.884, 28.26], [5.959, 0.006, 29.629], [5.916, 1.974, 31.069], [3.952, 1.974, 32.442], [3.953, 3.986, 28.237], [5.963, 3.951, 29.634], [5.952, 5.94, 31.045], [3.948, 5.94, 32.433]]}, "superlattice_after_relaxing": {"cell_A": [[7.914, 0.0, 0.0], [0.0, 7.914, 0.0], [0.0, 0.0, 33.142]], "symbols": ["Ge", "Si", "Ge", "Ge", "Ge", "Ge", "Si", "Ge", "Si", "Si", "Si", "Ge", "Si", "Ge", "Ge", "Ge", "Ge", "Si", "Si", "Si", "Ge", "Ge", "Ge", "Si", "Si", "Si", "Ge", "Si", "Si", "Ge", "Si", "Si", "Ge", "Si", "Ge", "Ge", "Si", "Si", "Si", "Ge", "Ge", "Si", "Si", "Si", "Si", "Si", "Ge", "Si", "Si", "Si", "Ge", "Ge", "Si", "Ge", "Si", "Si", "Si", "Ge", "Ge", "Ge", "Ge", "Ge", "Si", "Ge", "Ge", "Ge", "Ge", "Si", "Ge", "Ge", "Ge", "Ge", "Ge", "Ge", "Ge", "Ge", "Ge", "Ge", "Si", "Si", "Si", "Si", "Ge", "Ge", "Si", "Ge", "Ge", "Ge", "Ge", "Ge", "Ge", "Si", "Ge", "Ge", "Ge", "Ge"], "positions_A": [[-0.0, 0.005, 0.752], [1.996, 7.896, 2.087], [2.007, 1.995, 3.411], [7.88, 2.011, 4.782], [-0.0, -0.003, 6.175], [1.998, 0.03, 7.574], [2.011, 1.998, 8.943], [0.031, 2.013, 10.31], [0.006, 3.951, 0.725], [1.994, 3.974, 2.024], [2.012, 5.918, 3.389], [0.033, 5.902, 4.771], [0.0, 3.959, 6.171], [1.995, 3.926, 7.512], [2.01, 5.916, 8.944], [7.881, 5.902, 10.31], [3.958, 0.026, 0.694], [5.919, 0.028, 2.088], [5.907, 1.996, 3.398], [3.988, 2.01, 4.775], [3.958, -0.001, 6.113], [5.917, 7.882, 7.574], [5.904, 1.997, 8.942], [3.93, 2.012, 10.314], [3.951, 3.931, 0.67], [5.921, 3.926, 2.014], [5.903, 5.915, 3.396], [3.928, 5.903, 4.771], [3.957, 3.958, 6.115], [5.92, 3.99, 7.512], [5.903, 5.916, 8.943], [3.987, 5.902, 10.313], [-0.0, -0.0, 11.706], [1.99, 7.883, 13.047], [2.003, 1.987, 14.364], [7.893, 1.979, 15.766], [-0.002, 3.958, 11.715], [1.987, 3.989, 13.01], [2.0, 5.928, 14.38], [0.03, 5.936, 15.782], [3.957, -0.001, 11.657], [5.924, 0.029, 13.048], [5.912, 1.98, 14.383], [3.976, 1.982, 15.731], [3.959, 3.958, 11.672], [5.926, 3.928, 13.022], [5.914, 5.934, 14.38], [3.93, 5.933, 15.735], [0.026, 0.009, 17.151], [1.965, 0.015, 18.497], [1.996, 1.945, 19.93], [0.001, 1.947, 21.357], [0.005, 7.904, 22.738], [1.949, 0.003, 24.141], [1.941, 1.971, 25.527], [0.032, 1.972, 26.919], [-0.0, 3.949, 17.139], [1.957, 3.941, 18.511], [1.972, 5.968, 19.877], [0.015, 5.97, 21.334], [0.01, 3.969, 22.733], [1.977, 3.953, 24.169], [1.996, 5.943, 25.52], [0.005, 5.942, 26.898], [3.929, 7.917, 17.099], [5.95, 0.001, 18.5], [5.915, 1.972, 19.943], [3.953, 1.973, 21.321], [3.95, 0.028, 22.72], [5.963, 7.888, 24.116], [5.975, 1.967, 25.531], [3.926, 1.964, 26.868], [3.957, 3.955, 17.099], [5.957, 3.957, 18.516], [5.94, 5.943, 19.927], [3.941, 5.942, 21.317], [3.945, 3.929, 22.714], [5.934, 3.982, 24.142], [5.919, 5.947, 25.526], [3.953, 5.95, 26.845], [0.031, 0.025, 28.278], [1.953, -0.004, 29.654], [2.001, 1.958, 31.044], [0.012, 1.999, 32.474], [0.007, 3.932, 28.244], [1.954, 3.961, 29.635], [1.959, 5.956, 31.044], [-0.003, 5.914, 32.493], [3.926, 7.881, 28.276], [5.963, 0.008, 29.646], [5.914, 1.987, 31.079], [3.946, 1.998, 32.452], [3.952, 3.989, 28.229], [5.961, 3.949, 29.624], [5.955, 5.927, 31.045], [3.96, 5.914, 32.444]]}, "run_times": ["r²SCAN+rVV10 relaxation of a strained layer in VASP, 2 runs (32 atoms): 1,520 to 1,586 s each on 16 vCPUs (AMD EPYC, Intel Xeon).", "r²SCAN and HSE06 levels of a strained layer in VASP, 2 runs (32 atoms): 1,222 to 3,483 s each on 16 vCPUs (AMD EPYC, Intel Xeon).", "r²SCAN levels of a strained layer, without and with spin–orbit coupling, in VASP, 2 runs (32 atoms): 539 to 913 s each on 16 vCPUs (AMD EPYC, Intel Xeon).", "r²SCAN relaxation of the superlattice in VASP (96 atoms): 2,353 s on 60 vCPUs (Intel Xeon)."]}